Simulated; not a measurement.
{"formula": "Cd", "space_group": "P6_3/mmc", "property": "relaxed structure and ground state", "method": {"name": "revPBE+D3", "program": "dft", "in_general": "The crystal is relaxed with density functional theory in a plane-wave PAW code, using revPBE+D3, with spin. That is revPBE, a GGA functional, with the D3(BJ) correction for dispersion forces. DFT starts from a learned potential's guess (PET-MAD or PET-OMat) where that lies near the starting structure, and from the starting structure too where the guess goes far. A few collinear magnetic orders are tried wherever a moment survives, and the relaxation keeps the starting symmetry unless such an order lowers it. All this is at 0 K, for perfectly ordered crystals, without zero-point energy, spin–orbit coupling or a Hubbard U."}, "values": {"volume_Å3_per_atom": 20.8, "density_g_per_cm3": 8.97, "formation_energy_eV_per_atom": 0.0, "band_gap_eV": 0.0, "magnetic_order": "none"}, "structure": {"cell": {"a": 2.987, "c": 5.386}, "sites": [["Cd", "2c", "1/3", "2/3", 0.25]], "relaxed_in": "revPBE+D3", "starting_structure": "a measured one from the Crystallography Open Database", "before_relaxation": {"space_group": "P6_3/mmc", "cell": {"a": 2.979, "c": 5.618}, "sites": [["Cd", "2c", "1/3", "2/3", 0.25]]}}, "measured": ["Measured at an unlisted temperature: a = 2.979 Å and c = 5.618 Å (Wyckoff, Crystal Structures, volume 1, 1963; COD 9008490). The relaxed volume is 3.6% smaller."], "notes_on_the_results": {"notes": ["Relaxed Cd: space group P6_3/mmc, 2 atoms in the primitive cell, 20.80 Å³ per atom, 8.97 g/cm³", "Neighbours: Cd has 12 Cd (6 at 2.99 and 6 at 3.20 Å) [anticuboctahedron].", "Formation energy: 0.000 eV per atom, from hcp Cd (space group P6_3/mmc).", "Magnetism: no moments. No lower state came from starting with parallel spins.", "Band gap (revPBE+D3): none, so it is a metal. The density of states at the Fermi level, averaged over about 0.1 eV, is 0.25 per eV per atom."]}, "run_times": {"this_calculation": ["revPBE+D3 single point, 3 runs (2 atoms): from 1 s (256 k-points, spin-polarised) to 5 s (1,568 k-points, spin-polarised, light settings) on 4 vCPUs, summing to 7 s.", "revPBE+D3 relaxation, 3 runs (2 atoms): from 7 s (2,890 k-points, 5 steps) to 18 s (6,292 k-points, 9 steps) on 4 vCPUs (AMD EPYC), summing to 38 s.", "revPBE+D3 single point with band energies (2 atoms, 1,352 k-points, bands at 372 k-points): 2 s on 4 vCPUs (AMD EPYC).", "s-dftd3, D3 dispersion energies at several volumes (2 atoms): 1 s on 4 vCPUs (AMD EPYC).", "Together these used 3.2 vCPU-minutes."]}}